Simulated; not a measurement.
{"material": "amorphous SiO₂/largely crystalline HfO₂ with an oxide layer of 75% Sm and 25% P", "family": "dipole layers between amorphous silica and largely crystalline hafnia", "design": {"dopant": "Sm", "codopant": "P", "share": 25}, "added_cations_1e14_per_cm2": {"P": 1.81, "Sm": 5.44}, "method": "Learned potentials made this structure. NEP89 quenched the two films, and PET-MAD relaxed them, and then, with every mass set to 25 u, melted the middle of the stack at 5000 K, held it at 3200 K for 4.5 ps, cooled it to 1400 K in 9 ps and then to 100 K, and relaxed it. r²SCAN in our DFT code at 500 eV (PAW, Γ point, dipole correction) then relaxed it for up to 12 steps, towards 0.12 eV/Å. Atoms tagged 0 stayed where the potentials put them, and those tagged 2 moved as one body. The undoped stacks' and crystalline oxides' values were calculated beforehand in our DFT code, with the same PAW files. A threshold shift is the vacuum step of a blank, which is the same stack with a layer of HfO₂, less this stack's. The learned potential is poor for open 4f shells, so it melted Y in place of Sm, and only the DFT relaxation tells the two apart. There Sm is trivalent, with its 4f electrons held in the core, so their levels are left out of the gap. In trials with P alone, no chain of bonds joined the silica to the hafnia in 3 of 16 cells. The shift of such a cell is that of two separate faces with the oxide between them, and not of a bonded gate stack.", "check_against_measurements": "This method missed its check: for six elements, differences between mean shifts were 0.32 V off, where 0.25 was allowed and predicting no change gives 0.44. That supports a large change's direction, and not its size. The other quantities are unchecked. No measured shift was compared for P. No measured shift was compared for Sm.", "limits": "There is no silicon channel, gate metal or fixed charge, and the layer was put at the interface by hand. The potentials have no explicit long-range electrostatics. PET-MAD's energies favour large dipoles more than r²SCAN's do, so it probably exaggerates differences between layers. The slab's free faces can set its gap. The melt's height is fixed by an assumed volume for each oxide, which the added thickness mostly repeats.", "note": "This is one small glass. Its step scatters from glass to glass by 0.6 to 1.2 V, depending on the layer, so only the mean of many is a prediction. A state's shares are as our DFT code divides it among the atoms, and another division would give other shares.", "caution": "Some of these results are doubtful; see the notes after them.", "zero_of_the_shifts": "The blank only adds HfO₂ to HfO₂, which should shift nothing, yet its vacuum step lies 0.26 ± 0.05 V from that of the stack with no layer, for an unknown cause. So the zero of these shifts is unsure by about that much, and those from the blank were mostly more negative than the measured ones.", "threshold_shift_of_all_cells_V": {"mean": -0.531, "standard_error": 0.08, "cells": 126, "mean_from_the_stack_with_no_layer": -0.278}, "r2SCAN": {"vacuum_step_hafnia_less_silica_eV": -2.56, "slab_gap_eV": 3.356, "highest_filled_state_shares": {"O": 0.95, "Si": 0.02, "Hf": 0.0, "Sm": 0.03, "P": 0.0}, "lowest_empty_state_shares": {"O": 0.4, "Si": 0.0, "Hf": 0.6, "Sm": 0.0, "P": 0.0}, "threshold_shift_V": 1.035, "largest_force_left_eV_per_angstrom": 0.105, "dopants": {"P": {"effective_coordination_number": 3.99, "oxygen_bond_angstrom": 1.543, "share_of_its_oxygens_on_Si": 0.0, "share_of_its_oxygens_on_Hf": 0.62}, "Sm": {"effective_coordination_number": 4.99, "oxygen_bond_angstrom": 2.304, "share_of_its_oxygens_on_Si": 0.31, "share_of_its_oxygens_on_Hf": 0.66}}, "Si_O_Si_bridges": 44, "oxygens_on_one_Si": 8, "O_O_bonds": 0}, "structure_from_the_learned_potentials": {"cell_angstrom": [10.5, 10.5, 30.0], "elements": "O Si Si O O O Si O O O O Si O Si Si O Si Si O O O Si Si O O O O O O O O O Si O O O Si Si O O O Si O O O O Si O Si O Si O O O O Si O O Si Si O O Si Si O O Si O Si O O O Hf O O Hf O O Hf O O O Hf Hf Hf O O Hf O O Hf O O Hf O O O Hf O O O O O O Hf Hf O O O O O O O O O O O Hf Hf O O O O O O Hf Hf O O Hf O O Hf Hf Hf O O O O Hf O Hf Hf Hf Sm Sm O Sm Sm P O O O O O O O O O O O O Sm Sm O P", "tags": "1101111001111010111110111011011110010100000000110000011001111100100100001221221122211221221112221111111221112112122212211121221222112222211112211111111111111111111111", "positions_angstrom": [[1.513, 2.49, 9.779], [1.808, 8.234, 9.548], [0.545, 3.571, 8.996], [0.482, 1.807, 12.168], [10.323, 4.336, 10.245], [8.225, 2.396, 11.877], [4.572, 2.232, 12.648], [4.433, 6.752, 5.409], [5.133, 9.379, 5.905], [7.328, 9.466, 9.674], [4.833, 5.458, 9.622], [0.264, 4.728, 11.813], [9.008, 0.284, 13.194], [8.955, 9.348, 7.046], [4.273, 7.684, 12.89], [5.259, 4.156, 5.465], [9.834, 7.387, 10.997], [9.2, 9.151, 13.458], [4.571, 7.756, 11.266], [7.003, 4.559, 12.716], [9.863, 4.342, 13.051], [8.358, 6.497, 8.299], [3.977, 9.309, 11.188], [5.563, 2.736, 11.44], [1.755, 4.047, 11.911], [4.256, 7.725, 7.846], [8.898, 6.74, 9.84], [0.265, 6.349, 11.798], [6.817, 6.023, 8.223], [5.068, 10.399, 10.698], [9.03, 8.27, 12.125], [4.173, 3.374, 13.692], [6.136, 0.117, 9.515], [9.848, 2.943, 8.022], [9.446, 10.3, 8.26], [3.162, 1.762, 11.865], [4.066, 5.213, 5.843], [1.791, 2.488, 11.42], [5.896, 3.523, 7.875], [5.955, 1.586, 5.95], [10.474, 4.151, 5.732], [6.244, 3.152, 6.329], [1.408, 8.662, 8.082], [2.59, 8.597, 5.842], [10.284, 9.016, 6.12], [8.441, 7.936, 7.619], [7.0, 3.497, 11.538], [9.513, 0.405, 10.694], [6.064, 0.06, 6.563], [7.864, 3.404, 6.143], [1.165, 8.214, 6.549], [2.559, 4.74, 5.395], [1.379, 4.453, 7.898], [7.309, 1.298, 9.465], [3.502, 9.203, 12.784], [1.242, 4.994, 6.347], [0.971, 6.608, 6.378], [2.522, 6.757, 9.467], [9.447, 1.36, 11.987], [8.497, 0.139, 9.51], [5.424, 1.09, 13.417], [7.157, 4.184, 10.064], [9.262, 3.897, 6.807], [3.867, 6.323, 8.636], [2.765, 9.378, 10.154], [5.434, 0.229, 8.063], [4.122, 8.143, 6.248], [0.431, 8.366, 10.359], [6.134, 4.733, 8.936], [9.126, 5.378, 7.449], [7.634, 10.082, 6.406], [3.843, 5.244, 7.442], [3.857, 2.45, 18.288], [5.588, 7.688, 22.788], [5.587, 10.411, 22.594], [9.216, 8.233, 16.18], [9.088, 7.687, 22.786], [7.34, 5.201, 24.549], [0.292, 7.498, 18.89], [0.08, 3.872, 20.158], [9.09, 10.411, 22.595], [0.337, 2.761, 24.599], [9.088, 3.908, 24.176], [9.09, 5.1, 20.553], [5.422, 10.303, 20.462], [3.837, 5.202, 24.55], [9.086, 2.437, 22.786], [5.708, 5.14, 20.444], [3.837, 8.01, 24.601], [7.337, 2.76, 24.605], [0.493, 2.212, 19.065], [0.52, 1.094, 20.876], [9.117, 6.21, 18.871], [9.089, 9.158, 24.178], [0.338, 8.01, 24.601], [0.339, 10.452, 24.552], [9.166, 8.73, 18.471], [1.963, 5.046, 20.425], [5.275, 3.542, 19.37], [7.994, 8.968, 14.567], [7.386, 6.416, 20.914], [4.01, 7.109, 16.321], [0.755, 9.016, 20.063], [0.337, 5.202, 24.55], [2.088, 3.908, 24.176], [5.862, 7.484, 15.597], [3.828, 5.907, 20.816], [7.013, 9.066, 20.073], [7.338, 10.45, 24.552], [3.834, 1.083, 20.994], [5.568, 1.079, 18.928], [9.09, 5.161, 22.592], [8.459, 0.608, 16.522], [2.089, 10.41, 22.595], [5.588, 5.162, 22.593], [5.588, 2.437, 22.789], [7.194, 1.032, 20.985], [5.588, 3.908, 24.176], [7.337, 6.573, 23.076], [1.972, 6.324, 18.874], [7.257, 7.932, 17.003], [0.315, 6.346, 20.924], [2.088, 2.436, 22.787], [3.803, 9.011, 20.322], [3.838, 2.761, 24.602], [3.838, 1.321, 23.078], [7.114, 2.292, 19.344], [7.338, 8.009, 24.603], [2.087, 5.162, 22.593], [2.088, 9.158, 24.177], [2.362, 3.397, 19.416], [5.748, 6.442, 18.883], [0.337, 6.572, 23.075], [5.589, 9.158, 24.178], [0.336, 1.322, 23.076], [2.087, 7.688, 22.785], [3.838, 10.452, 24.553], [2.119, 0.989, 18.725], [3.254, 6.716, 13.709], [2.232, 10.378, 20.446], [3.694, 3.814, 16.979], [7.337, 1.322, 23.078], [3.837, 6.573, 23.075], [7.493, 7.527, 18.947], [4.16, 4.817, 15.139], [2.023, 8.081, 15.061], [4.268, 1.207, 16.659], [7.017, 0.569, 14.627], [9.1, 10.196, 20.334], [8.748, 2.115, 16.597], [8.416, 2.634, 15.17], [7.697, 2.854, 17.491], [2.977, 9.802, 15.723], [7.493, 3.897, 20.506], [5.51, 9.741, 15.72], [9.063, 1.512, 19.251], [4.271, 9.45, 17.841], [9.108, 6.49, 15.546], [0.688, 7.898, 16.939], [10.174, 2.468, 17.115], [6.196, 5.567, 15.374], [10.477, 8.811, 14.415], [8.254, 4.776, 14.39], [3.844, 7.443, 18.583], [5.666, 7.778, 13.662], [4.237, 10.197, 16.493]]}, "structure_after_r2SCAN": {"cell_angstrom": [10.5, 10.5, 30.0], "elements": "O Si Si O O O Si O O O O Si O Si Si O Si Si O O O Si Si O O O O O O O O O Si O O O Si Si O O O Si O O O O Si O Si O Si O O O O Si O O Si Si O O Si Si O O Si O Si O O O Hf O O Hf O O Hf O O O Hf Hf Hf O O Hf O O Hf O O Hf O O O Hf O O O O O O Hf Hf O O O O O O O O O O O Hf Hf O O O O O O Hf Hf O O Hf O O Hf Hf Hf O O O O Hf O Hf Hf Hf Sm Sm O Sm Sm P O O O O O O O O O O O O Sm Sm O P", "tags": "1101111001111010111110111011011110010100000000110000011001111100100100001221221122211221221112221111111221112112122212211121221222112222211112211111111111111111111111", "positions_angstrom": [[1.494, 2.477, 9.773], [1.813, 8.254, 9.545], [0.545, 3.571, 8.996], [0.485, 1.863, 12.192], [10.336, 4.364, 10.223], [8.201, 2.424, 11.915], [4.556, 2.182, 12.604], [4.433, 6.752, 5.409], [5.133, 9.379, 5.905], [7.355, 9.52, 9.705], [4.825, 5.448, 9.621], [0.34, 4.783, 11.744], [8.989, 0.295, 13.102], [8.955, 9.348, 7.046], [4.452, 7.606, 12.715], [5.259, 4.156, 5.465], [9.86, 7.409, 10.96], [9.195, 9.18, 13.387], [4.683, 7.798, 11.099], [6.964, 4.486, 12.869], [9.933, 4.401, 12.975], [8.358, 6.497, 8.299], [4.034, 9.324, 11.123], [5.542, 2.769, 11.435], [1.812, 4.069, 11.848], [4.256, 7.725, 7.846], [8.921, 6.736, 9.831], [0.356, 6.402, 11.736], [6.817, 6.023, 8.223], [5.078, 10.464, 10.669], [9.02, 8.246, 12.098], [4.189, 3.254, 13.722], [6.162, 0.157, 9.496], [9.848, 2.943, 8.022], [9.446, 10.3, 8.26], [3.147, 1.733, 11.828], [4.066, 5.213, 5.843], [1.793, 2.497, 11.4], [5.896, 3.523, 7.875], [5.955, 1.586, 5.95], [10.474, 4.151, 5.732], [6.244, 3.152, 6.329], [1.408, 8.662, 8.082], [2.59, 8.597, 5.842], [10.284, 9.016, 6.12], [8.441, 7.936, 7.619], [6.972, 3.53, 11.587], [9.551, 0.523, 10.639], [6.064, 0.06, 6.563], [7.864, 3.404, 6.143], [1.165, 8.214, 6.549], [2.559, 4.74, 5.395], [1.379, 4.453, 7.898], [7.318, 1.349, 9.425], [3.623, 9.125, 12.735], [1.242, 4.994, 6.347], [0.971, 6.608, 6.378], [2.527, 6.776, 9.481], [9.455, 1.421, 11.962], [8.51, 0.197, 9.49], [5.412, 0.986, 13.282], [7.137, 4.241, 10.126], [9.262, 3.897, 6.807], [3.867, 6.323, 8.636], [2.768, 9.4, 10.164], [5.434, 0.229, 8.063], [4.122, 8.143, 6.248], [0.429, 8.431, 10.351], [6.134, 4.733, 8.936], [9.126, 5.378, 7.449], [7.634, 10.082, 6.406], [3.843, 5.244, 7.442], [4.196, 2.498, 18.223], [5.942, 7.665, 22.728], [5.941, 10.388, 22.534], [9.419, 8.484, 16.152], [9.442, 7.665, 22.726], [7.694, 5.179, 24.489], [0.627, 7.506, 18.676], [0.424, 3.905, 20.075], [9.444, 10.388, 22.535], [0.691, 2.738, 24.539], [9.442, 3.886, 24.116], [9.445, 5.142, 20.481], [5.783, 10.305, 20.408], [4.191, 5.179, 24.489], [9.44, 2.414, 22.726], [6.058, 5.13, 20.367], [4.191, 7.987, 24.541], [7.692, 2.737, 24.544], [0.856, 2.237, 19.023], [0.898, 1.092, 20.813], [9.453, 6.225, 18.784], [9.443, 9.135, 24.118], [0.692, 7.987, 24.54], [0.693, 10.43, 24.491], [9.47, 8.725, 18.373], [2.297, 5.083, 20.349], [5.642, 3.509, 19.317], [8.006, 9.016, 14.522], [7.727, 6.411, 20.862], [4.324, 7.282, 16.086], [1.171, 9.004, 19.857], [0.691, 5.18, 24.489], [2.443, 3.885, 24.116], [6.216, 7.624, 15.402], [4.172, 5.895, 20.753], [7.325, 9.026, 20.005], [7.692, 10.428, 24.491], [4.19, 1.088, 20.939], [5.918, 1.034, 18.844], [9.444, 5.139, 22.532], [9.016, 0.43, 16.391], [2.443, 10.388, 22.534], [5.943, 5.139, 22.533], [5.943, 2.414, 22.728], [7.535, 1.044, 20.919], [5.943, 3.886, 24.116], [7.692, 6.55, 23.015], [2.264, 6.291, 18.748], [7.425, 8.129, 17.001], [0.659, 6.365, 20.877], [2.443, 2.413, 22.726], [4.19, 9.035, 20.219], [4.192, 2.738, 24.542], [4.192, 1.299, 23.017], [7.456, 2.267, 19.259], [7.693, 7.987, 24.543], [2.441, 5.139, 22.533], [2.442, 9.135, 24.117], [2.711, 3.422, 19.378], [6.098, 6.386, 18.802], [0.691, 6.549, 23.015], [5.943, 9.135, 24.118], [0.691, 1.299, 23.016], [2.442, 7.665, 22.724], [4.192, 10.429, 24.492], [2.474, 1.041, 18.665], [3.413, 6.654, 13.51], [2.608, 10.377, 20.342], [4.035, 3.93, 16.997], [7.691, 1.299, 23.017], [4.192, 6.55, 23.015], [7.799, 7.514, 18.841], [4.392, 4.907, 15.023], [2.229, 8.268, 14.752], [4.613, 1.312, 16.537], [7.064, 0.75, 14.565], [9.473, 10.148, 20.257], [9.172, 1.956, 16.491], [8.831, 2.524, 15.092], [7.998, 2.577, 17.332], [3.114, 10.075, 15.529], [7.872, 3.917, 20.347], [5.634, 9.766, 15.622], [9.422, 1.532, 19.2], [4.266, 9.577, 17.694], [9.225, 6.711, 15.548], [0.947, 8.008, 16.774], [10.538, 2.425, 17.054], [6.462, 5.679, 15.426], [10.524, 8.942, 14.294], [8.447, 4.804, 14.486], [4.164, 7.454, 18.382], [5.855, 7.68, 13.459], [4.369, 10.312, 16.356]]}, "notes_on_the_results": {"known_limit": "Where our DFT code holds a lanthanide's 4f shell in the core, it uses pslibrary's PAW files with an added f projector. That projector was set by agreement with VASP, so a repeat in VASP isn't wholly independent. "}, "run_times": ["melt and quench of 2 cells with the learned potential PET-MAD, 64 runs (166 atoms): 2,978 to 6,451 s each on 4 vCPUs (AMD EPYC, Intel Xeon).", "r²SCAN relaxation in our DFT code, 128 runs (166 atoms): 169 to 1,270 s each on 16 vCPUs (AMD EPYC, Intel Xeon).", "HSE06 single point in our DFT code, 3 runs (166 atoms): 434 to 578 s each on 16 vCPUs (AMD EPYC)."]}